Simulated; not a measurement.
{"formula": "Sr4Sb2O", "space_group": "P2_1/m", "property": "band gap under pressure", "method": {"name": "r²SCAN+rVV10, from cells of slightly less and more volume with the shape and atoms relaxed, at 0 K", "program": "dft", "known_error": "In our tests of r²SCAN on nine mostly stiff crystals without moments, the gap's dE/d ln V was on average 1.0 eV from the measured one and its dE/dP 7 meV per GPa, though a soft crystal's error per GPa can be many times that."}, "notes": ["The slopes leave out spin–orbit coupling, which can change them.", "The remaining notes are on the crystal's structure and ground state.", "Without spin–orbit coupling, a narrow gap in r²SCAN+rVV10 of a compound of Sb, Te, Hg or Tl can be too wide as well as too narrow."], "caution": "The crystal's structure or ground state is in some doubt; see the notes after the results.", "structure": {"cell": {"a": 6.962, "b": 7.236, "c": 9.708, "beta": 110.56}, "sites": [["Sr", "2e", 0.0701, 0.25, 0.3486], ["Sr", "2e", 0.1232, 0.25, 0.9486], ["Sr", "4f", 0.5049, 0.0077, 0.2658], ["Sb", "2e", 0.6951, 0.25, 0.0362], ["Sb", "2e", 0.7979, 0.25, 0.5806], ["O", "2e", 0.28, 0.25, 0.2082]], "relaxed_in": "r²SCAN+rVV10", "starting_structure": "a calculated one from the Alexandria database"}, "values": {"gap_slope_with_pressure_meV_per_GPa": 91.5, "gap_slope_with_log_volume_eV": -2.51, "least_direct_gap_slope_with_log_volume_eV": -2.51, "hydrostatic_bulk_modulus_GPa": 27.4}, "ground_state": {"method": "r²SCAN+rVV10", "program": "dft", "energy_above_hull_meV_per_atom": 105, "band_gap_eV": 0.94, "band_gap_with_spin_orbit_eV": 0.85, "magnetic_order": "none"}, "notes_on_the_results": {"notes": ["With 2% less and more volume (steps of 0.02 in ln V), and the shape and atoms relaxed, the pressure changes by +0.57 and −0.53 GPa, which is a bulk modulus of 27.4 GPa. Each 1% of volume changes a by 0.52%, b by 0.37% and c by 0.03%, and the angles too.", "The r²SCAN+rVV10 gap changes by +52 meV when squeezed and by −49 meV when stretched, so dE/d ln V is −2.51 eV and dE/dP is 91.5 meV per GPa.", "The gap stays direct, so the least direct gap has nearly the same slope.", "The remaining notes are on the crystal's structure and ground state.", "The crystal lies 105 meV per atom above another structure of this formula, one from the Materials Project in space group I4/mmm."]}, "run_times": {"this_property": ["r²SCAN+rVV10 relaxation in a fixed cell, 7 runs (14 atoms, 90 k-points): from 23 s (1 step) to 82 s (4 steps) on 16 vCPUs (Intel Xeon), summing to 4.5 min.", "r²SCAN+rVV10 single point with band energies, 3 runs (14 atoms, 60 k-points): from 16 s (bands at 36 k-points) to 22 s (bands at 56 k-points) on 16 vCPUs (Intel Xeon), summing to 58 s.", "Together these used 88 vCPU-minutes."]}}